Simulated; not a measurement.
{"formula": "AgAu7Ga2", "space_group": "I4/mmm", "property": "plasma frequency and Fermi velocity", "method": {"name": "r²SCAN", "program": "The DFT code and BoltzTraP2 26.3.1", "known_error": "In our tests on 28 metals, its plasma frequencies missed the measured ones by 13% in the median and were mostly too high, most of all in the magnets Fe and FeSn, at 1.7 and 2.6 times the measured."}, "notes": ["BoltzTraP2 interpolated the bands from 1872 irreducible k-points. The sums over the Fermi surface are at 300 K, without spin–orbit coupling. The plasma frequency is Drude's, unscreened. All electrons are taken to have one mean free path λ, which isn't calculated. Correlations that make electrons heavier are left out."], "values": {"plasma_frequency_eV": 7.46, "rms_fermi_velocity_1e5_m_per_s": 11.7, "resistivity_times_mean_free_path_1e-16_ohm_m2": 10.7, "lowest_plasma_frequency_eV": 7.45, "highest_plasma_frequency_eV": 7.46, "resistivity_times_mean_free_path_along_best_axis_1e-16_ohm_m2": 10.6, "resistivity_times_mean_free_path_along_worst_axis_1e-16_ohm_m2": 11.1}, "structure": {"cell": {"a": 4.205, "c": 20.626}, "sites": [["Ag", "2a", 0, 0, 0], ["Au", "2b", 0, 0, 0.5], ["Au", "4d", 0, 0.5, 0.25], ["Au", "8g", 0, 0.5, 0.0981], ["Ga", "4e", 0, 0, 0.3264]], "relaxed_in": "r²SCAN", "starting_structure": "a calculated one from the Alexandria database"}, "ground_state": {"method": "r²SCAN", "program": "dft", "energy_above_hull_meV_per_atom": 27, "magnetic_order": "none"}, "notes_on_the_results": {"notes": ["The plasma frequency is 7.46 eV in the ab plane and 7.45 along c, with a root mean square of 7.46. On their own k-mesh, these sums have 0.28 states per eV and atom at the Fermi level.", "The resistivity times λ is 10.6 × 10⁻¹⁶ Ω m² in the ab plane and 11.1 along c, with a harmonic mean of 10.7."]}, "run_times": {"this_property": ["r²SCAN single point with band energies (10 atoms, 256 k-points, bands at 60 k-points): 22 s on 4 vCPUs (AMD EPYC).", "r²SCAN single point with band energies, 10 runs (10 atoms, 256 k-points): from 9 s (bands at 119 k-points) to 30 s (bands at 624 k-points) on 16 vCPUs, summing to 2.9 min.", "BoltzTraP2, band interpolation and Boltzmann transport, 5 runs (10 atoms, 8 bands): from 14 s (60 irreducible k-points) to 34 s (1,872 irreducible k-points) on 4 vCPUs (AMD EPYC), summing to 96 s.", "Together these used 54 vCPU-minutes."]}}